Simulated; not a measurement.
{"material": "amorphous Si₇₃Ca₁₅Al₁₂ oxynitride with 69% N", "family": "silicate glasses and oxynitrides", "design": {"base": "Si", "second": "Al", "second_percent": 12, "third": "Ca", "third_percent": 15, "fourth": null, "fourth_percent": 0, "nitrogen": 69}, "nominal_atomic_percent": {"Al": 5.15, "Ca": 6.44, "N": 39.4, "O": 17.7, "Si": 31.32}, "method": "One cell of this glass, which learned potentials quenched from the melt and DFT then relaxed. One cell's values scatter about the glass's. Springs kept the hot anions from pairing. So fast a quench leaves more disorder than a real glass has, and the composition may really crystallise or unmix. VASP then calculated the cells in r²SCAN+rVV10 at one k-point, without spin. A cell counts as relaxed if no force is over 0.15 eV/Å. A learned potential proposes how the ions follow a strain or a field, and directions in which it slides are pinned. That can leave one cell's modulus a fifth too high. The moduli are Voigt's averages, an upper bound. Neighbours are counted within 1.32 times the cation's usual distance to its three nearest anions, and their means are over the cations. The mean bond length averages each kind of bond's median. The formation energy is from the elements' crystals and molecules, whose runs had their own cutoff and k-meshes, with no correction. The electrons' responses are plain r²SCAN's. The spectrum is of independent electrons on a finer mesh, with the empty bands raised by HSE06's shift. Tauc's line is fitted where α is 30,000 to 200,000 per cm, and no gap is given where it ends well below the cells' lowest transitions. The index is at 633 nm, from ε∞ in a finite field, with that spectrum's dispersion.", "check_against_measurements": {"summary": "Against measurements on dense films and bulk glasses of oxides and oxynitrides, this method's mean error, and its root-mean-square error in a change, were: density 1% low and 5% (45 cases); Young's modulus 18% low and 21% (29 cases); index 1% high and 3% (34 cases); dielectric constant κ 3% low and 37% (76 cases); Tauc gap 13% low and 23% (31 cases, and 1 with no value). Over amorphous materials of all sorts, they were 1% high and 2% for 50 bond lengths, and 1% high and 13% for 53 coordination numbers. No formation energy or thermal conductivity was compared.", "properties": {"density": {"bar": "met", "least_change_taken_as_resolved": "12%"}, "Young's modulus": {"bar": "missed, with an error in a change of 21% (23% among films), against a bar of 11% and 64% for predicting no change", "least_change_taken_as_resolved": "26%"}, "refractive index": {"bar": "missed, with an error in a change of 4.1% among films, against a bar of 3.5% and 19% for predicting no change", "least_change_taken_as_resolved": "7%"}, "dielectric constant κ": {"bar": "missed, with an error in a change of 37% (45% among films), against a bar of 15% and 90% for predicting no change", "least_change_taken_as_resolved": "45%"}, "Tauc gap": {"bar": "missed, with an error in a change of 23%, against a bar of 9% and 39% for predicting no change", "least_change_taken_as_resolved": "26%"}, "mean bond length": {"bar": "missed, with an error in a change of 2.7% among films, against a bar of 2% and 22% for predicting no change", "least_change_taken_as_resolved": "4%"}, "mean coordination number": {"bar": "missed, with an error in a change of 13% (15% among films), against a bar of 10% and 69% for predicting no change", "least_change_taken_as_resolved": "17%"}}}, "atoms_in_the_cell": {"Al": 5, "Ca": 7, "N": 39, "O": 18, "Si": 31}, "density_g_per_cm3": 2.864, "youngs_modulus_gpa": 145.62, "mean_coordination": 4.372, "mean_bond_length_angstrom": 1.927, "formation_energy_ev_per_atom": -1.7, "static_dielectric_constant": 9.583, "refractive_index": 1.895, "tauc_gap_ev": 4.734, "bulk_modulus_gpa": 104.209, "shear_modulus_gpa": 57.462, "electronic_dielectric_constant": 3.495, "hse06_gap_between_levels_at_gamma_ev": 4.057, "failures": [], "structure_from_the_learned_potential": {"cubic_cell_side_angstrom": 10.697, "positions_angstrom": {"Al": [[7.954, 4.189, 1.825], [8.263, 9.065, 5.996], [0.562, 10.406, 2.177], [7.407, 2.899, 7.303], [8.268, 2.48, 4.102]], "Ca": [[10.558, 0.218, 8.269], [9.259, 5.421, 4.82], [0.38, 7.394, 6.938], [5.6, 0.866, 5.514], [7.755, 7.402, 1.367], [0.172, 2.893, 1.605], [9.675, 5.232, 9.394]], "N": [[5.085, 1.512, 1.228], [2.653, 3.193, 0.651], [2.523, 7.588, 7.645], [2.121, 3.602, 4.572], [1.54, 6.386, 4.923], [5.22, 7.015, 7.467], [7.779, 6.732, 8.689], [3.928, 2.278, 7.553], [6.758, 5.526, 4.325], [1.516, 4.763, 9.248], [4.96, 3.406, 5.142], [4.067, 5.185, 3.123], [6.827, 1.225, 7.422], [0.363, 4.809, 6.744], [3.216, 4.93, 6.715], [1.088, 2.215, 7.647], [6.578, 8.668, 5.44], [9.622, 0.347, 1.626], [3.567, 9.381, 9.555], [4.504, 9.502, 1.022], [8.482, 0.788, 9.644], [7.171, 0.22, 1.485], [9.677, 6.801, 2.823], [8.944, 8.894, 10.529], [1.223, 9.394, 0.676], [6.52, 9.485, 9.361], [6.067, 4.443, 7.158], [2.745, 1.034, 5.374], [3.546, 5.805, 0.481], [7.651, 2.941, 0.472], [8.428, 9.53, 7.743], [8.066, 8.967, 3.124], [9.462, 7.905, 5.384], [5.452, 10.232, 3.523], [8.349, 0.704, 4.356], [6.362, 5.404, 1.527], [4.244, 9.559, 6.668], [2.04, 10.424, 7.365], [7.883, 3.407, 5.611]], "O": [[3.463, 2.302, 3.077], [9.387, 5.061, 0.966], [5.589, 5.17, 9.512], [1.052, 1.259, 3.12], [0.283, 8.681, 8.861], [6.886, 2.766, 2.856], [5.778, 7.55, 2.951], [2.628, 0.636, 1.086], [0.059, 9.275, 3.365], [8.417, 3.433, 8.613], [0.079, 6.942, 0.191], [5.653, 7.451, 10.637], [9.21, 3.652, 3.1], [4.059, 7.251, 5.321], [2.296, 9.07, 4.711], [2.827, 7.439, 2.754], [10.232, 2.79, 10.227], [1.308, 5.398, 1.888]], "Si": [[5.74, 5.894, 3.082], [8.417, 10.656, 2.887], [2.613, 7.503, 4.385], [1.093, 3.839, 7.931], [2.82, 10.109, 5.809], [5.414, 10.596, 1.906], [6.695, 1.976, 1.423], [2.514, 1.495, 7.167], [5.124, 8.964, 10.206], [9.612, 8.214, 3.744], [7.368, 0.085, 8.434], [2.567, 4.542, 10.469], [3.49, 1.999, 1.353], [8.695, 2.484, 9.927], [7.934, 8.417, 9.005], [4.428, 3.666, 6.844], [2.889, 5.958, 2.079], [2.102, 1.925, 4.126], [6.468, 4.301, 5.382], [10.502, 6.115, 1.601], [6.318, 5.906, 8.21], [5.212, 8.224, 6.237], [8.574, 10.534, 0.373], [6.415, 8.868, 3.759], [5.291, 5.876, 0.238], [3.774, 3.772, 3.988], [3.603, 6.545, 7.006], [0.063, 8.525, 10.427], [2.877, 9.831, 0.399], [3.039, 9.142, 7.987], [1.71, 4.914, 5.677]]}}, "structure_relaxed_by_dft": {"cubic_cell_side_angstrom": 10.712, "positions_angstrom": {"Al": [[7.95, 4.206, 1.809], [8.26, 8.911, 6.091], [0.575, 10.432, 2.18], [7.426, 2.911, 7.306], [8.287, 2.525, 4.084]], "Ca": [[10.552, 0.211, 8.201], [9.31, 5.411, 4.792], [0.392, 7.367, 6.976], [5.685, 0.861, 5.492], [7.777, 7.411, 1.394], [0.17, 2.888, 1.598], [9.69, 5.242, 9.415]], "N": [[5.091, 1.515, 1.244], [2.635, 3.185, 0.661], [2.532, 7.599, 7.647], [2.128, 3.616, 4.581], [1.545, 6.397, 4.95], [5.229, 7.014, 7.463], [7.785, 6.745, 8.692], [3.919, 2.292, 7.592], [6.768, 5.528, 4.322], [1.473, 4.761, 9.287], [4.974, 3.406, 5.152], [4.078, 5.19, 3.123], [6.835, 1.235, 7.437], [0.37, 4.792, 6.763], [3.232, 4.936, 6.717], [1.079, 2.199, 7.666], [6.59, 8.659, 5.451], [9.642, 0.353, 1.621], [3.562, 9.394, 9.571], [4.504, 9.526, 1.023], [8.506, 0.789, 9.648], [7.182, 0.223, 1.479], [9.698, 6.831, 2.816], [8.951, 8.902, 10.559], [1.213, 9.414, 0.668], [6.523, 9.507, 9.387], [6.08, 4.442, 7.168], [2.755, 1.048, 5.383], [3.554, 5.791, 0.486], [7.656, 2.946, 0.462], [8.422, 9.528, 7.775], [8.093, 8.996, 3.141], [9.495, 7.865, 5.391], [5.477, 10.243, 3.53], [8.377, 0.766, 4.328], [6.372, 5.425, 1.522], [4.248, 9.569, 6.672], [2.04, 10.433, 7.368], [7.905, 3.424, 5.614]], "O": [[3.455, 2.314, 3.078], [9.372, 5.094, 0.955], [5.593, 5.183, 9.526], [1.046, 1.266, 3.14], [0.262, 8.701, 8.862], [6.902, 2.796, 2.844], [5.811, 7.566, 2.953], [2.634, 0.616, 1.14], [0.059, 9.306, 3.38], [8.432, 3.443, 8.617], [0.074, 6.956, 0.174], [5.653, 7.47, 10.653], [9.228, 3.694, 3.082], [4.059, 7.267, 5.313], [2.319, 9.09, 4.713], [2.815, 7.441, 2.756], [10.237, 2.823, 10.244], [1.302, 5.4, 1.868]], "Si": [[5.75, 5.905, 3.082], [8.449, 10.691, 2.892], [2.608, 7.518, 4.39], [1.07, 3.818, 7.967], [2.831, 10.138, 5.815], [5.422, 10.611, 1.912], [6.703, 1.983, 1.418], [2.517, 1.495, 7.183], [5.125, 8.985, 10.225], [9.63, 8.234, 3.755], [7.37, 0.086, 8.448], [2.559, 4.537, 10.487], [3.493, 1.999, 1.357], [8.702, 2.49, 9.933], [7.936, 8.429, 9.048], [4.435, 3.664, 6.856], [2.89, 5.955, 2.082], [2.103, 1.94, 4.14], [6.484, 4.311, 5.392], [10.51, 6.131, 1.588], [6.321, 5.908, 8.219], [5.208, 8.232, 6.239], [8.592, 10.556, 0.37], [6.446, 8.883, 3.767], [5.296, 5.889, 0.239], [3.785, 3.778, 3.998], [3.608, 6.546, 7.024], [0.054, 8.545, 10.434], [2.874, 9.838, 0.407], [3.035, 9.154, 7.997], [1.718, 4.92, 5.698]]}}, "run_times": ["melt and quench on the learned potential PET-MAD-S 1.6 (with VASP's single points, to correct its pressure), 6 runs (98 to 100 atoms): 5,973 to 8,558 s each on 4 vCPUs (AMD EPYC).", "r²SCAN+rVV10 relaxation in VASP, 6 runs (98 to 100 atoms): 262 to 1,147 s each on 16 vCPUs (AMD EPYC, Intel Xeon).", "r²SCAN response to a field in VASP, 4 runs (98 to 100 atoms): 776 to 1,429 s each on 16 vCPUs (AMD EPYC, Intel Xeon).", "r²SCAN+rVV10 force constants in VASP, 4 runs (98 to 100 atoms): 511 to 757 s each on 16 vCPUs (AMD EPYC).", "r²SCAN+rVV10 elastic constants in VASP, 6 runs (98 to 100 atoms): 578 to 1,106 s each on 16 vCPUs (AMD EPYC, Intel Xeon).", "HSE06 levels in VASP, 4 runs (98 to 100 atoms): 126 to 165 s each on 16 vCPUs (AMD EPYC, Intel Xeon).", "r²SCAN optical spectrum in VASP, 4 runs (98 to 100 atoms): 466 to 779 s each on 16 vCPUs (AMD EPYC, Intel Xeon)."]}